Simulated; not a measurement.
{"formula": "LaRhZn", "space_group": "Pnma", "property": "Bader charges", "method": {"name": "r²SCAN, with Bader's analysis of the density", "program": "our DFT code", "known_error": "In our tests on over 100 crystals, our DFT code's and VASP's mean charges of an element differed by 0.01 e in the median, and by about 0.3 e at most, in perchlorates, where our DFT code's match a calculation with all the electrons."}, "notes": ["Sites are numbered by element in the order of the structure's list, and are given only where an element's atoms differ by 0.05 e or more.", "A Bader charge is not an oxidation state: in a salt it's usually smaller, and in an alloy it also counts how the atoms share the space.", "Our own script averages the atoms' charges, and gives any maximum of the density on a bond between two like atoms of a non-metal or metalloid to those atoms.", "Electrons between the atoms, as in an electride, count as an atom's unless the density has a maximum there."], "structure": {"cell": {"a": 7.465, "b": 4.022, "c": 16.467}, "sites": [["La", "4c", 0.0482, 0.25, 0.2176], ["La", "4c", 0.1739, 0.25, 0.4408], ["Rh", "4c", 0.2371, 0.25, 0.0672], ["Rh", "4c", 0.2492, 0.25, 0.8168], ["Zn", "4c", 0.1273, 0.25, 0.6479], ["Zn", "4c", 0.4987, 0.25, 0.5585]], "relaxed_in": "r²SCAN", "starting_structure": "a calculated one from the Materials Project"}, "values": {"mean_charges_e": {"La": 1.35, "Rh": -1.26, "Zn": -0.09}, "charges_of_unlike_sites_e": {"Rh1": -1.19, "Rh2": -1.34, "Zn1": -0.14, "Zn2": -0.04}, "mean_basin_volumes_Å3": {"La": 21.5, "Rh": 23.6, "Zn": 16.7}}, "ground_state": {"method": "r²SCAN", "program": "our DFT code", "energy_above_hull_meV_per_atom": 0, "magnetic_order": "none"}, "run_times": {"this_property": ["Our DFT code, r²SCAN single point with Bader charges (24 atoms, 180 k-points): 49 s on 16 vCPUs (AMD EPYC)."]}}